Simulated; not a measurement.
{"material": "amorphous SiO₂/largely crystalline HfO₂ with an oxide layer of 75% Lu and 25% Pm", "family": "dipole layers between amorphous silica and largely crystalline hafnia", "design": {"dopant": "Pm", "codopant": "Lu", "share": 75}, "added_cations_1e14_per_cm2": {"Lu": 5.44, "Pm": 1.81}, "method": "Learned potentials made this structure. NEP89 quenched the two films, and PET-MAD relaxed them, and then, with every mass set to 25 u, melted the middle of the stack at 5000 K, held it at 3200 K for 4.5 ps, cooled it to 1400 K in 9 ps and then to 100 K, and relaxed it. r²SCAN in our DFT code at 500 eV (PAW, Γ point, dipole correction) then relaxed it for up to 12 steps, towards 0.12 eV/Å. Atoms tagged 0 stayed where the potentials put them, and those tagged 2 moved as one body. The undoped stacks' and crystalline oxides' values were calculated beforehand in our DFT code, with the same PAW files. A threshold shift is the vacuum step of a blank, which is the same stack with a layer of HfO₂, less this stack's. The learned potential is poor for open 4f shells, so it melted La in place of Pm, and only the DFT relaxation tells the two apart. There Pm is trivalent, with its 4f electrons held in the core, so their levels are left out of the gap.", "check_against_measurements": "This method missed its check: for six elements, differences between mean shifts were 0.32 V off, where 0.25 was allowed and predicting no change gives 0.44. That supports a large change's direction, and not its size. The other quantities are unchecked. No measured shift was compared for Lu. No measured shift was compared for Pm.", "limits": "There is no silicon channel, gate metal or fixed charge, and the layer was put at the interface by hand. The potentials have no explicit long-range electrostatics. PET-MAD's energies favour large dipoles more than r²SCAN's do, so it probably exaggerates differences between layers. The slab's free faces can set its gap. The melt's height is fixed by an assumed volume for each oxide, which the added thickness mostly repeats.", "note": "This is one small glass. Its step scatters from glass to glass by 0.6 to 1.2 V, depending on the layer, so only the mean of many is a prediction. A state's shares are as our DFT code divides it among the atoms, and another division would give other shares.", "caution": "Some of these results are doubtful; see the notes after them.", "zero_of_the_shifts": "The blank only adds HfO₂ to HfO₂, which should shift nothing, yet its vacuum step lies 0.26 ± 0.05 V from that of the stack with no layer, for an unknown cause. So the zero of these shifts is unsure by about that much, and those from the blank were mostly more negative than the measured ones.", "threshold_shift_of_all_cells_V": {"mean": -0.288, "standard_error": 0.068, "cells": 128, "mean_from_the_stack_with_no_layer": -0.024}, "r2SCAN": {"vacuum_step_hafnia_less_silica_eV": -2.161, "slab_gap_eV": 2.698, "highest_filled_state_shares": {"Si": 0.04, "O": 0.92, "Hf": 0.0, "Lu": 0.03, "Pm": 0.0}, "lowest_empty_state_shares": {"Si": 0.0, "O": 0.47, "Hf": 0.52, "Lu": 0.0, "Pm": 0.0}, "threshold_shift_V": 1.0, "largest_force_left_eV_per_angstrom": 0.597, "dopants": {"Lu": {"effective_coordination_number": 5.32, "oxygen_bond_angstrom": 2.191, "share_of_its_oxygens_on_Si": 0.31, "share_of_its_oxygens_on_Hf": 0.76}, "Pm": {"effective_coordination_number": 5.82, "oxygen_bond_angstrom": 2.394, "share_of_its_oxygens_on_Si": 0.67, "share_of_its_oxygens_on_Hf": 0.5}}, "Si_O_Si_bridges": 41, "oxygens_on_one_Si": 14, "O_O_bonds": 0}, "structure_from_the_learned_potentials": {"cell_angstrom": [10.5, 10.5, 29.0], "elements": "Si Si O O Si O Si O Si Si O O O O O O Si O O Si O O Si O O O O O Si O O O O Si O O Si Si O O Si O Si Si O O Si Si O O O O O O Si O O O O O O O Si O O Si O Si Si O O Si O O O O O O Hf O Hf O O O Hf O O O O O O O Hf O O Hf O O O Hf O Hf Hf Hf Hf O Hf O Hf Hf O Hf O O O O O Hf O O Hf Hf O O Hf Hf O O O O O O O O O Hf Hf O O O Hf O Hf Hf O O Lu Lu O O O O O O Pm O O Lu Lu O Pm Lu Lu O", "tags": "01010000111000011101111001001111111001100001110001010110001110011110111022211112211121111122122211112122122121122121211221212111121112221121111211111111111111111111", "positions_angstrom": [[4.026, 0.804, 5.975], [8.161, 5.022, 14.188], [7.85, 9.579, 5.129], [4.443, 5.376, 13.742], [6.425, 9.243, 5.887], [7.815, 1.216, 8.343], [9.622, 6.257, 5.804], [5.628, 2.714, 8.622], [4.815, 7.998, 10.605], [2.402, 2.784, 10.637], [1.348, 6.641, 8.842], [0.784, 2.546, 5.284], [5.471, 4.987, 5.335], [0.204, 5.222, 5.104], [9.85, 6.064, 7.423], [5.91, 7.689, 9.453], [6.904, 2.073, 9.469], [1.625, 10.098, 12.593], [6.724, 6.075, 7.396], [6.557, 6.264, 9.016], [7.85, 6.076, 9.992], [3.629, 3.616, 10.05], [8.297, 6.252, 11.552], [9.876, 7.841, 5.457], [8.093, 5.905, 5.295], [3.317, 7.595, 13.947], [2.8, 4.302, 5.223], [1.184, 4.244, 7.297], [4.782, 6.951, 13.513], [6.057, 1.178, 10.533], [1.905, 9.532, 8.971], [1.993, 1.748, 9.402], [9.205, 3.857, 13.67], [4.693, 3.971, 8.907], [5.505, 5.181, 9.552], [3.598, 0.368, 7.508], [8.024, 10.09, 8.252], [1.881, 8.01, 9.577], [1.078, 8.028, 11.026], [4.524, 2.376, 5.819], [1.084, 0.961, 5.587], [5.212, 10.276, 5.503], [9.383, 9.387, 5.699], [8.294, 9.325, 11.304], [9.798, 5.705, 11.716], [1.423, 3.878, 11.301], [1.238, 4.073, 5.685], [2.177, 0.593, 8.297], [4.113, 4.438, 7.476], [2.662, 1.801, 11.907], [6.049, 7.687, 5.488], [3.372, 7.566, 10.042], [2.629, 0.649, 5.107], [8.171, 9.45, 9.72], [5.705, 0.201, 11.755], [6.734, 9.429, 7.489], [9.28, 9.691, 7.304], [1.032, 0.646, 7.175], [7.896, 2.983, 10.3], [0.322, 7.888, 13.486], [8.128, 7.83, 11.908], [10.432, 10.447, 5.006], [4.257, 4.004, 5.919], [7.2, 10.106, 12.202], [2.378, 4.215, 17.128], [0.554, 8.943, 12.302], [9.755, 9.756, 11.769], [0.467, 5.274, 8.317], [1.44, 1.199, 12.807], [5.738, 7.775, 14.564], [10.465, 1.8, 12.437], [6.55, 6.152, 5.802], [5.458, 9.732, 23.182], [7.923, 8.313, 21.84], [2.908, 9.856, 23.295], [9.928, 0.025, 18.292], [4.706, 1.092, 18.893], [0.188, 1.108, 21.244], [3.568, 4.784, 15.469], [10.431, 9.884, 23.338], [9.759, 1.309, 22.986], [7.38, 8.841, 17.102], [0.259, 8.22, 21.365], [9.893, 2.979, 19.013], [9.526, 4.647, 22.853], [2.33, 7.247, 16.763], [10.075, 8.442, 16.533], [7.594, 2.431, 20.488], [7.088, 4.497, 15.252], [0.108, 4.837, 21.094], [3.019, 6.513, 23.223], [7.948, 4.461, 21.669], [6.05, 10.248, 17.789], [0.523, 2.972, 23.132], [8.392, 6.339, 23.313], [6.679, 9.917, 21.612], [10.347, 5.025, 17.541], [10.121, 2.18, 16.134], [5.355, 4.077, 21.22], [0.689, 3.148, 17.453], [5.487, 1.257, 21.377], [3.484, 8.038, 19.402], [4.162, 8.195, 22.734], [1.852, 2.968, 21.606], [6.049, 5.678, 18.118], [2.675, 8.222, 21.32], [1.564, 9.919, 21.689], [9.521, 7.034, 19.041], [4.214, 1.009, 22.986], [9.045, 8.724, 18.218], [7.158, 6.286, 19.82], [9.585, 7.988, 22.89], [0.332, 6.399, 23.194], [2.153, 9.788, 19.592], [2.753, 4.76, 21.379], [1.695, 1.461, 14.388], [5.74, 1.699, 23.994], [2.754, 1.068, 19.052], [7.629, 4.472, 18.095], [8.61, 2.919, 23.694], [6.888, 6.287, 21.796], [8.713, 1.374, 19.203], [7.998, 0.829, 22.264], [7.116, 1.679, 18.009], [4.282, 4.896, 22.888], [5.817, 2.648, 19.747], [4.584, 6.374, 19.353], [7.528, 1.687, 14.63], [2.015, 6.624, 19.57], [3.439, 2.973, 23.057], [5.091, 8.568, 20.904], [1.699, 5.225, 14.699], [9.691, 10.379, 14.627], [5.511, 6.725, 23.17], [2.692, 1.104, 21.465], [1.646, 6.423, 21.625], [9.375, 1.878, 14.293], [8.97, 6.296, 14.88], [5.971, 4.252, 23.674], [5.044, 3.948, 18.39], [3.781, 8.155, 15.881], [7.487, 10.068, 19.587], [9.14, 5.099, 19.221], [6.8, 2.766, 22.755], [4.381, 2.988, 15.433], [5.123, 7.14, 11.942], [3.072, 4.87, 18.999], [0.446, 6.452, 16.021], [1.859, 1.372, 17.381], [4.836, 9.54, 11.01], [4.975, 0.691, 13.062], [7.452, 5.553, 12.769], [2.115, 2.932, 19.555], [4.527, 8.875, 17.86], [1.574, 5.942, 12.523], [10.306, 4.354, 9.384], [5.474, 0.499, 16.136], [0.734, 10.441, 16.087], [9.702, 3.581, 11.178], [4.751, 6.055, 16.576], [8.216, 8.551, 14.636], [3.864, 1.018, 14.744], [6.459, 2.678, 16.043], [2.807, 9.84, 15.684]]}, "structure_after_r2SCAN": {"cell_angstrom": [10.5, 10.5, 29.0], "elements": "Si Si O O Si O Si O Si Si O O O O O O Si O O Si O O Si O O O O O Si O O O O Si O O Si Si O O Si O Si Si O O Si Si O O O O O O Si O O O O O O O Si O O Si O Si Si O O Si O O O O O O Hf O Hf O O O Hf O O O O O O O Hf O O Hf O O O Hf O Hf Hf Hf Hf O Hf O Hf Hf O Hf O O O O O Hf O O Hf Hf O O Hf Hf O O O O O O O O O Hf Hf O O O Hf O Hf Hf O O Lu Lu O O O O O O Pm O O Lu Lu O Pm Lu Lu O", "tags": "01010000111000011101111001001111111001100001110001010110001110011110111022211112211121111122122211112122122121122121211221212111121112221121111211111111111111111111", "positions_angstrom": [[4.026, 0.804, 5.975], [8.2, 4.85, 14.315], [7.85, 9.579, 5.129], [4.466, 5.088, 13.362], [6.425, 9.243, 5.887], [7.815, 1.216, 8.343], [9.622, 6.257, 5.804], [5.628, 2.714, 8.622], [4.885, 7.953, 10.432], [2.422, 2.773, 10.634], [1.358, 6.625, 8.805], [0.784, 2.546, 5.284], [5.471, 4.987, 5.335], [0.204, 5.222, 5.104], [9.85, 6.064, 7.423], [6.056, 7.711, 9.359], [6.897, 2.058, 9.438], [1.657, 10.033, 12.525], [6.724, 6.075, 7.396], [6.594, 6.229, 9.004], [7.83, 5.958, 10.054], [3.641, 3.608, 10.054], [8.259, 6.123, 11.611], [9.876, 7.841, 5.457], [8.093, 5.905, 5.295], [3.301, 7.28, 13.584], [2.8, 4.302, 5.223], [1.184, 4.244, 7.297], [4.809, 6.671, 13.2], [6.1, 1.061, 10.425], [1.882, 9.539, 8.974], [1.984, 1.744, 9.41], [9.175, 3.658, 13.808], [4.696, 3.974, 8.9], [5.481, 5.204, 9.531], [3.598, 0.368, 7.508], [8.024, 10.09, 8.252], [1.954, 7.987, 9.491], [1.282, 7.92, 11.012], [4.524, 2.376, 5.819], [1.084, 0.961, 5.587], [5.212, 10.276, 5.503], [9.383, 9.387, 5.699], [8.341, 9.211, 11.24], [9.75, 5.559, 11.785], [1.432, 3.841, 11.325], [1.238, 4.073, 5.685], [2.177, 0.593, 8.297], [4.113, 4.438, 7.476], [2.661, 1.758, 11.896], [6.049, 7.687, 5.488], [3.491, 7.573, 9.744], [2.629, 0.649, 5.107], [8.173, 9.389, 9.68], [5.776, 0.107, 11.656], [6.734, 9.429, 7.489], [9.28, 9.691, 7.304], [1.032, 0.646, 7.175], [7.836, 3.001, 10.3], [0.271, 7.795, 13.344], [8.18, 7.727, 11.914], [10.432, 10.447, 5.006], [4.257, 4.004, 5.919], [7.254, 10.003, 12.118], [2.385, 3.98, 16.784], [0.616, 8.853, 12.193], [9.84, 9.619, 11.58], [0.467, 5.274, 8.317], [1.386, 1.131, 12.689], [5.683, 7.524, 14.309], [10.407, 1.667, 12.295], [6.55, 6.152, 5.802], [5.621, 9.213, 22.639], [8.086, 7.793, 21.296], [3.071, 9.336, 22.752], [10.14, -0.554, 18.045], [4.933, 0.775, 18.386], [0.396, 0.609, 20.741], [3.561, 4.488, 15.049], [10.594, 9.364, 22.795], [9.922, 0.79, 22.442], [7.505, 8.408, 16.64], [0.398, 7.685, 20.8], [10.148, 2.516, 18.787], [9.689, 4.127, 22.309], [2.482, 7.205, 16.811], [10.15, 8.12, 16.224], [7.806, 1.837, 19.994], [7.075, 4.451, 15.471], [0.213, 4.403, 20.558], [3.182, 5.994, 22.68], [8.11, 3.942, 21.125], [6.192, 9.852, 17.294], [0.686, 2.453, 22.589], [8.555, 5.819, 22.77], [6.842, 9.398, 21.069], [10.246, 4.336, 17.106], [10.014, 1.579, 16.187], [5.517, 3.729, 20.598], [0.861, 2.675, 17.177], [5.65, 0.737, 20.833], [3.382, 7.494, 18.651], [4.325, 7.676, 22.19], [2.015, 2.449, 21.063], [6.256, 5.24, 17.457], [2.838, 7.703, 20.776], [1.727, 9.399, 21.146], [9.807, 6.468, 18.33], [4.377, 0.49, 22.443], [9.07, 8.251, 17.927], [7.42, 5.895, 19.226], [9.748, 7.468, 22.347], [0.495, 5.879, 22.651], [2.318, 9.305, 19.07], [2.916, 4.241, 20.835], [1.535, 1.396, 14.284], [5.903, 1.18, 23.451], [3.012, 0.568, 18.582], [7.599, 3.743, 18.075], [8.773, 2.399, 23.151], [7.051, 5.768, 21.252], [8.911, 0.952, 18.593], [8.161, 0.309, 21.721], [7.286, 1.208, 17.445], [4.445, 4.377, 22.344], [6.147, 2.344, 19.114], [4.784, 5.987, 18.684], [7.544, 1.55, 14.286], [2.104, 5.957, 19.057], [3.602, 2.454, 22.513], [5.352, 7.987, 20.458], [1.7, 5.177, 14.554], [9.663, 10.124, 14.399], [5.674, 6.206, 22.626], [2.855, 0.585, 20.921], [1.809, 5.903, 21.082], [9.414, 1.628, 14.217], [9.107, 6.042, 14.972], [6.134, 3.732, 23.131], [5.218, 3.511, 17.653], [3.872, 7.904, 15.49], [7.656, 9.585, 19.041], [9.277, 4.57, 18.85], [6.963, 2.246, 22.211], [4.34, 2.685, 15.036], [5.207, 6.969, 11.678], [3.404, 4.331, 18.588], [0.534, 6.09, 16.194], [2.085, 0.946, 16.941], [4.856, 9.446, 10.986], [5.035, 0.676, 12.911], [7.475, 5.495, 12.933], [2.319, 2.426, 19.037], [4.654, 8.564, 17.401], [1.481, 5.902, 12.456], [10.32, 4.366, 9.4], [5.456, 0.166, 15.718], [0.717, 10.012, 15.871], [9.692, 3.476, 11.121], [4.666, 5.751, 16.119], [8.491, 8.185, 14.397], [3.732, 0.732, 14.464], [6.356, 2.308, 15.697], [2.757, 9.467, 15.252]]}, "notes_on_the_results": {"known_limit": "Where our DFT code holds a lanthanide's 4f shell in the core, it uses pslibrary's PAW files with an added f projector. That projector was set by agreement with VASP, so a repeat in VASP isn't wholly independent. "}, "run_times": ["melt and quench of 2 cells with the learned potential PET-MAD, 64 runs (164 atoms): 2,552 to 5,030 s each on 4 vCPUs (AMD EPYC, Intel Xeon).", "r²SCAN relaxation in our DFT code, 128 runs (164 atoms): 147 to 1,136 s each on 16 vCPUs (AMD EPYC, Intel Xeon).", "HSE06 single point in our DFT code, 4 runs (164 atoms): 464 to 1,301 s each on 16 vCPUs (AMD EPYC, Intel Xeon)."]}